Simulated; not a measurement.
{"formula": "CH4AgClN2S", "space_group": "Pbca", "property": "relaxed structure and formation energy", "method": {"name": "r²SCAN+rVV10", "program": "dft", "known_error": "On molecular and organic crystals with hydrogen in our tests, none with a Hubbard U, it put 14 formation energies 0.1 eV per atom below their measured enthalpies, and made volumes 5% too small, on average. Its competing phases and elements may have used any of our builds. Put on one zero, their energies agreed within 0.13 meV per atom in nine of ten, but about one magnetic run in fifty ended in another state."}, "notes": ["The hull is built from a list of measured and predicted phases of these elements, in the same method. Most of those were relaxed by a learned potential and then loosely by DFT, which in a few left the potential's cell as it was.", "In our tests the cohesive energies of 22 transition metals missed by 0.4 eV per atom on average, and a compound carries its elements' errors in proportion.", "The formation energy leaves out zero-point energy, which matters with so much hydrogen, and in our tests those of compounds rich in N–H bonds lay 0.06 to 0.19 eV per atom below their measured enthalpies.", "An organic compound can lie far above the hull and still keep, since its bonds change only over high barriers.", "The groups are judged by their atoms' distances, and leave out bonds to metals.", "A label such as N1 counts that element's sites, in the structure's order.", "The formation energy is relative to fcc Ag, graphite, N₂ molecules, H₂ molecules, orthorhombic S₈ and Cl₂ molecules.", "Our list of phases has no other structure of this formula, so none was compared.", "r²SCAN+rVV10 puts Cu's and Ag's filled d levels too high, so such a compound's gap is typically 0.6 to 1.1 eV too narrow, and can close."], "values": {"formation_energy_eV_per_atom": -0.371, "energy_above_hull_meV_per_atom": 77, "cohesive_energy_eV_per_atom": 3.79, "band_gap_eV": 3.07, "gap_is_direct": false, "least_direct_gap_eV": 3.12, "density_g_per_cm3": 2.99, "volume_Å3_per_atom": 12.17, "magnetic_order": "none", "covalent_groups_of_non_metals_per_formula_unit": {"CH4N2S": 1}, "dimensions_of_bonding": 2, "is_polar": false, "nearest_neighbours_Å": {"N–H": 1.01, "C–N": 1.32, "C–S": 1.73, "H–Cl": 2.3, "Ag–S": 2.5}, "neighbours": {"Ag": "3 S (1 at 2.50, 1 at 2.57 and 1 at 2.78 Å) and 2 Cl at 2.58 and 3.16 Å", "C": "2 N at 1.32 and 1.33 Å (119° apart) and 1 S at 1.73 Å", "N1 and N2": "2 H at 1.01 to 1.02 Å (117 to 119° apart) and 1 C at 1.32 to 1.33 Å", "H1 and H4": "1 N at 1.02 Å, facing 1 Cl at 2.30 to 2.35 Å (N–H···Cl 155 to 158°)", "H2 and H3": "1 N at 1.01 to 1.02 Å, facing 1 Cl at 2.57 to 2.73 Å (N–H···Cl 111 to 126°)", "S": "1 C at 1.73 Å and 3 Ag (1 at 2.50, 1 at 2.57 and 1 at 2.78 Å)", "Cl": "2 H at 2.30 and 2.35 Å (bonded to other atoms) and 2 Ag at 2.58 and 3.16 Å (Ag–Cl–Ag 79°)"}, "shortest_distances_of_other_pairs_Å": {"Ag–C": 3.46, "Ag–N": 3.48, "Ag–Ag": 3.66}, "lowest_mixture_of_other_formulas": [{"formula": "NH4Cl", "space_group": "P-43m", "share_of_atoms": 0.6, "formation_energy_eV_per_atom": -0.706, "structure_is_from": "the Materials Project"}, {"formula": "N2", "space_group": "P4_2/mnm", "share_of_atoms": 0.1, "formation_energy_eV_per_atom": -0.047, "structure_is_from": "the Materials Project"}, {"formula": "AgS2", "space_group": "Pa-3", "share_of_atoms": 0.1, "formation_energy_eV_per_atom": -0.093, "structure_is_by_analogy": true}, {"formula": "Ag2S", "space_group": "P2_1/c", "share_of_atoms": 0.1, "formation_energy_eV_per_atom": -0.107, "structure_is_from": "the Materials Project"}, {"formula": "C", "share_of_atoms": 0.1}], "energy_above_that_mixture_meV_per_atom": 77}, "measured": ["Measured at 100 K: a = 7.019 Å, b = 16.799 Å and c = 8.464 Å (Bowmaker et al., Dalton Transactions, 2010; COD 7025522). The relaxed volume is 2.5% smaller. In the measured cell, the relaxed fractional coordinates put every atom but H within 0.09 Å of its measured place, and every H within 0.22 Å. A measured place of H is often rough, above all where it was found with X-rays, which hardly see H and put it too near the atom that it is bonded to.", "Measured: volume 12.47 Å³/atom (100 K, diffraction)."], "structure": {"cell": {"a": 6.839, "b": 16.751, "c": 8.497}, "sites": [["Ag", "8c", 0.157, 0.2092, 0.1728], ["C", "8c", 0.1635, 0.6162, 0.8341], ["N", "8c", 0.1521, 0.5983, 0.6821], ["N", "8c", 0.15, 0.5582, 0.9386], ["H", "8c", 0.1027, 0.5432, 0.6495], ["H", "8c", 0.1494, 0.5007, 0.9011], ["H", "8c", 0.1471, 0.642, 0.6007], ["H", "8c", 0.1571, 0.57, 0.0558], ["S", "8c", 0.1941, 0.7141, 0.8953], ["Cl", "8c", 0.0514, 0.581, 0.3124]], "relaxed_in": "r²SCAN+rVV10", "before_relaxation": {"source": "a measured one from the Crystallography Open Database", "space_group": "Pbca", "cell": {"a": 7.019, "b": 16.799, "c": 8.464}, "sites": [["Ag", "8c", 0.1528, 0.2082, 0.1725], ["C", "8c", 0.1619, 0.6175, 0.8304], ["N", "8c", 0.1435, 0.6013, 0.6779], ["N", "8c", 0.153, 0.5589, 0.933], ["H", "8c", 0.1256, 0.5519, 0.6467], ["H", "8c", 0.135, 0.5098, 0.9002], ["H", "8c", 0.1492, 0.6399, 0.6079], ["H", "8c", 0.1649, 0.5688, 0.0346], ["S", "8c", 0.194, 0.715, 0.894], ["Cl", "8c", 0.041, 0.5799, 0.3074]]}}, "notes_on_the_results": {"notes": ["DFT reaches this structure both by itself and after a learned potential has taken the relaxation's first steps. No distortion of lower symmetry was looked for, except any that an order of spins or orbitals brings, so the crystal may be unstable against one.", "Through its 3 S and 2 Cl, Ag shares edges with 2 Ag, and corners with 4 Ag (Ag–S–Ag 123°) and 3 C. Through its 2 N and 1 S, C shares corners with 3 Ag.", "The strongest bonds, judged by their lengths, form layers, and the shortest contact between those is H–Cl at 2.35 Å. Between atoms other than H it is N–N at 3.02 Å.", "The relaxed crystal is itself among the listed phases, one from the Materials Project, and the Materials Project or the COD lists a sample in its space group.", "No moments survive from a start with parallel spins.", "The band gap is indirect, from a point near k = (0, 0, 0.17) to Γ. At their nearest, the two edges' k-points lie 0.12 Å⁻¹ apart. The least direct gap lies at Γ. Here k is in the reciprocal axes of the conventional cell."]}, "run_times": {"relaxation_and_ground_state": ["The learned potential PET-MAD, first guess at the structure, which DFT may not use (80 atoms): 21 s on 4 vCPUs (Intel Xeon).", "r²SCAN+rVV10 single point, 2 runs (80 atoms, spin-polarised): 11 s (8 k-points) and 16 s (12 k-points) on 16 vCPUs (AMD EPYC).", "r²SCAN+rVV10 relaxation, 5 runs (80 atoms): from 12 s (12 k-points, 2 steps) to 24 s (8 k-points, 13 steps) on 16 vCPUs (AMD EPYC), summing to 1.7 min.", "r²SCAN+rVV10 single point with band energies, 2 runs (80 atoms, 12 k-points): 25 s (bands at 25 k-points) and 77 s (bands at 40 k-points) on 16 vCPUs (Intel Xeon).", "r²SCAN+rVV10 single point with band energies (80 atoms, 12 k-points, bands at 15 k-points): 4 s on one H100 GPU.", "Together these used 62 vCPU-minutes and 4 s of an H100."]}}